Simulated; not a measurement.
{"material": "I-42d CuBSe₂(101) on Pnma GeSe(100)", "family": "junctions of semiconductors and insulators", "design": {"substrate": "GeSe", "film": "CuBSe2", "fit": 1}, "method": "One abrupt interface between two stoichiometric slabs in vacuum, at 0 K, with the film strained to the substrate. Indices are on the axes of each space group's standard setting. Each crystal was relaxed beforehand in r²SCAN+rVV10 in VASP. The learned potential PET-MAD ranked its faces and endings, and with D3 chose the arrangement, and but for magnetic metals and some other magnets set the film's thinning and inner displacements and each slab's far face, which DFT holds as they are. r²SCAN+rVV10 in our DFT code (PAW, 480 eV, dipole correction) relaxed up to 6 Å on each side of the interface, and the same atoms of each slab alone, for up to three pairs of endings. The values are those of the pair with the highest work of separation less the cost of its two cuts, which is the potential's less what the bare slabs gain in DFT. Band edges are those of the unstrained bulk crystals in HSE06, plus any spin–orbit shift from r²SCAN in VASP, lined up by the atoms' potentials in each slab's middle, and followed to the interface along any field there.", "check_against_measurements": {"summary": "The valence offsets were compared with published measurements on 103 pairs, whatever face was measured, and the conduction offsets on 40, many of them derived from measured gaps. They were 0.91 and 0.93 eV off (root mean square). Half of the valence offsets were within 0.38 eV, but 19 missed by over 1 eV, and the worst by 3.9 eV. Sorted afterwards, those with a face that is said to be made neutral by a partly filled plane, or with a warning of a field, did no better than predicting no change, and those with a gap of over 6 eV were about 1.2 eV off. The work and the dipole are unchecked. About a fifth of the library was added after this comparison: most of its magnets, ordered alloys and semimetals, every crystal of over 24 atoms, and those with Pr, Nd or a noble gas.", "properties": {"valence offset": {"bar": "missed, with a mean error in a change of 0.92 eV, against a bar of 0.35 and 1.76 for predicting no change", "least_change_taken_as_resolved": "0.95 eV"}, "conduction offset": {"bar": "missed, with a mean error in a change of 0.70 eV, against a bar of 0.35 and 1.42 for predicting no change", "least_change_taken_as_resolved": "0.95 eV"}}}, "known_limit": "Our DFT code often warns that a k-mesh, which is shifted off Γ, lacks the crystal's symmetry. For 107 bulk crystals with that warning, the HSE06 gaps were within 0.1 eV of VASP's. Its effect on the slabs is untested.", "warnings": ["Nothing tests how far the two crystals would react in time, or whether this interface could be grown. Other faces, endings or oxygen contents can give very different values."], "caution": "Some of these results are doubtful; see the notes after them.", "substrate": {"formula": "GeSe", "space_group": "Pnma", "lattice_lengths_A": [10.904, 3.785, 4.571], "face": "(100)", "cells_in_the_ending": 1, "outer_planes_before_relaxing": "GeSe, GeSe at 2.6 Å", "on_the_relaxed_bare_face": "each element's outermost atom lies at a depth of 0.0 Å for Ge and 0.2 Å for Se", "hse06_gap_eV": 1.33, "r2scan_rvv10_gap_without_spin_orbit_coupling_eV": 1.04, "spin_orbit_coupling_included": true, "bare_ionisation_energy_eV": 4.97, "bare_electron_affinity_eV": 3.63}, "film": {"formula": "CuBSe2", "space_group": "I-42d", "lattice_lengths_A": [5.273, 5.273, 9.643], "face": "(101)", "cells_in_the_ending": 1, "outer_planes_before_relaxing": "Cu, Se at 0.6 Å, Cu at 1.2 Å, Se at 1.9 Å", "on_the_relaxed_bare_face": "each element's outermost atom lies at a depth of 0.0 Å for Se, 0.2 Å for Cu and 1.9 Å for B", "note": "The lattice lengths are the unstrained crystal's, and the bare levels the strained film's.", "hse06_gap_eV": 2.34, "r2scan_rvv10_gap_without_spin_orbit_coupling_eV": 1.66, "spin_orbit_coupling_included": true, "bare_ionisation_energy_eV": 5.19, "bare_electron_affinity_eV": 2.84}, "fit": "3 cells of CuBSe₂(101) on 5 of GeSe(100), with [11-1] along [011], in 86.5 Å² and 196 atoms; the film is strained by +2.9% and −3.2% in the plane and +0.3% along its normal", "values": {"valence_offset_eV": 0.16, "conduction_offset_eV": 1.17, "work_of_separation_J_per_m2": 0.54, "shortest_distance_across_A": 2.38, "interface_dipole_eV": 0.38, "alignment": "staggered (type II), with the lower conduction edge in GeSe and the higher valence edge in CuBSe₂"}, "standard_errors": {}, "definitions": {"valence_offset_eV": "The film's valence edge less the substrate's.", "conduction_offset_eV": "The film's conduction edge less the substrate's.", "work_of_separation_J_per_m2": "The energy to part the interface into two relaxed slabs, with the film still strained.", "shortest_distance_across_A": "The shortest distance between an atom of the substrate and one of the film.", "interface_dipole_eV": "How far joining raises the film's levels against the substrate's, from where a common vacuum level puts them."}, "search": ["the learned potential PET-MAD, with D3's dispersion, relaxed 32 placings of 2 pairs of endings, and has a work of separation of 0.57 J/m² for this one", "GeSe ends, before relaxing and in one cell of its face, in GeSe, GeSe at 2.6 Å", "CuBSe₂ ends, before relaxing and in one cell of its face, in Cu, Se at 0.6 Å, Cu at 1.2 Å, Se at 1.9 Å"], "other_endings": ["in the same DFT with CuBSe₂ ending in Se, B at 0.4 Å, Se at 0.9 Å, B at 1.5 Å, which ranks 0.20 J/m² behind: valence offset −0.90 eV, conduction offset +0.11 eV, dipole −0.14 eV and work of separation 0.28 J/m², with a bare ionisation energy of 5.73 eV for CuBSe₂ and Se–Ge nearest across (its joined cell's furthest atom, of B, moved 0.84 Å)"], "bonding": "shortest distance across 2.38 Å (Cu–Ge, the film's atom first); contacts within 1.17 times their covalent radii and 0.7 Å of both atoms' shortest: Cu–Ge 2.3 per nm² at 2.38 Å, Cu–Se 1.2 per nm² at 2.44 Å", "structure": {"cell_A": [[3.785, 4.571, 0.0], [-11.356, 9.142, 0.0], [0.0, 0.0, 57.6]], "symbols": "Ge Se Se Ge Ge Se Se Ge Ge Se Se Ge Ge Se Se Ge Ge Se Se Ge Ge Se Se Ge Ge Se Se Ge Ge Se Se Ge Ge Se Se Ge Ge Se Se Ge Ge Se Se Ge Ge Se Se Ge Ge Se Se Ge Ge Se Se Ge Ge Se Se Ge Ge Se Se Ge Ge Se Se Ge Ge Se Se Ge Ge Se Se Ge Ge Se Se Ge Ge Se Se Ge Ge Se Se Ge Ge Se Se Ge Ge Se Se Ge Ge Se Se Ge Se B Se B Se Cu Se Cu Se B Se B Se Cu Se Cu Se B Se B Se Cu Se Cu Se B Se B Se Cu Se Cu Se B Se B Se Cu Se Cu Se B Se B Se Cu Se Cu Se B Se B Se Cu Se Cu Se B Se B Se Cu Se Cu Se B Se B Se Cu Se Cu Se B Se B Se Cu Se Cu Se B Se B Se Cu Se Cu Se B Se B Se Cu Se Cu", "substrate_atoms": 100, "positions_from_the_learned_potential_A": [[-8.52, 7.39, 6.53], [-10.41, 9.11, 6.74], [-4.73, 11.4, 9.0], [-6.63, 9.69, 9.22], [-8.52, 8.61, 12.04], [-6.62, 11.48, 12.31], [-4.73, 9.19, 14.54], [-6.62, 10.9, 14.81], [-8.52, 7.39, 17.5], [-10.41, 9.09, 17.76], [-4.73, 11.38, 19.99], [-6.62, 9.67, 20.26], [-8.52, 8.61, 22.95], [-6.62, 11.48, 23.22], [-4.73, 9.19, 25.44], [-6.62, 10.9, 25.71], [-8.53, 7.37, 28.62], [-10.39, 9.11, 28.56], [-4.73, 11.35, 31.21], [-6.72, 9.85, 31.38], [-0.95, 7.39, 6.53], [-2.84, 9.11, 6.74], [-0.95, 6.83, 9.0], [-2.84, 5.12, 9.22], [-4.73, 4.04, 12.04], [-2.84, 6.91, 12.31], [-0.95, 4.62, 14.54], [-2.84, 6.33, 14.81], [-0.95, 7.39, 17.5], [-2.84, 9.09, 17.76], [-0.95, 6.81, 19.99], [-2.84, 5.1, 20.26], [-4.73, 4.04, 22.95], [-2.84, 6.91, 23.22], [-0.95, 4.62, 25.44], [-2.84, 6.33, 25.71], [-1.02, 7.32, 28.48], [-2.91, 9.04, 28.87], [-1.01, 6.75, 30.92], [-2.87, 5.02, 31.28], [-4.74, 7.39, 6.53], [-6.63, 9.11, 6.74], [-4.73, 6.83, 9.0], [-2.84, 9.69, 9.22], [-4.73, 8.61, 12.04], [-6.62, 6.91, 12.31], [-4.73, 4.62, 14.54], [-6.62, 6.33, 14.81], [-4.73, 7.39, 17.5], [-6.62, 9.09, 17.76], [-4.73, 6.81, 19.99], [-2.84, 9.67, 20.26], [-4.73, 8.61, 22.95], [-6.62, 6.91, 23.22], [-4.73, 4.62, 25.44], [-6.62, 6.33, 25.71], [-4.8, 7.37, 28.5], [-6.66, 9.08, 28.95], [-4.75, 6.71, 30.94], [-2.82, 9.67, 31.32], [-8.52, 11.96, 6.53], [0.94, 4.54, 6.74], [-8.52, 11.4, 9.0], [-10.41, 9.69, 9.22], [2.84, 4.04, 12.04], [0.95, 2.34, 12.31], [-8.52, 9.19, 14.54], [0.95, 1.75, 14.81], [-8.52, 11.96, 17.5], [0.95, 4.52, 17.76], [-8.52, 11.38, 19.99], [-10.41, 9.67, 20.26], [2.84, 4.04, 22.95], [0.95, 2.34, 23.22], [-8.52, 9.19, 25.44], [0.95, 1.75, 25.71], [-8.5, 11.97, 28.43], [0.91, 4.51, 28.69], [-8.52, 11.53, 30.95], [-10.32, 9.61, 31.1], [-0.95, 2.82, 6.53], [-2.84, 4.54, 6.74], [-0.95, 2.26, 9.0], [0.94, 5.12, 9.22], [-0.95, 4.04, 12.04], [-2.84, 2.34, 12.31], [2.84, 4.62, 14.54], [0.95, 6.33, 14.81], [-0.95, 2.82, 17.5], [-2.84, 4.52, 17.76], [-0.95, 2.23, 19.99], [0.95, 5.1, 20.26], [-0.95, 4.04, 22.95], [-2.84, 2.34, 23.22], [2.84, 4.62, 25.44], [0.95, 6.33, 25.71], [-0.98, 2.8, 28.56], [-2.89, 4.44, 28.79], [-0.96, 2.08, 31.15], [0.86, 4.95, 31.18], [-7.16, 7.32, 51.07], [-5.83, 8.47, 50.18], [-6.23, 10.42, 50.32], [-8.57, 7.13, 49.63], [-4.32, 7.64, 49.25], [-7.73, 10.64, 48.43], [2.47, 3.49, 47.87], [-5.68, 7.75, 47.29], [-6.59, 9.84, 46.53], [-4.95, 11.0, 46.13], [-4.35, 6.82, 45.55], [-7.96, 9.71, 44.98], [-8.86, 11.6, 44.64], [-5.95, 6.95, 43.78], [-7.02, 9.01, 43.25], [-5.09, 10.21, 42.64], [-4.75, 6.2, 41.89], [-8.15, 8.89, 41.51], [-8.81, 10.8, 40.91], [-7.38, 12.17, 40.34], [-7.02, 7.96, 40.0], [-5.37, 9.4, 39.14], [-6.43, 11.47, 38.6], [-8.28, 8.1, 38.01], [-4.12, 8.64, 37.31], [-7.55, 11.36, 36.85], [-6.96, 7.17, 36.31], [-5.46, 8.51, 35.78], [-6.38, 10.4, 35.38], [-3.65, 6.11, 34.76], [-4.94, 7.87, 33.93], [-7.59, 9.54, 33.56], [2.93, 4.27, 51.07], [0.48, 0.85, 50.18], [0.08, 2.81, 50.32], [1.52, 4.09, 49.63], [-9.37, 9.16, 49.25], [-1.42, 3.02, 48.43], [-2.58, 5.01, 47.87], [-10.73, 9.28, 47.29], [-0.28, 2.22, 46.53], [1.36, 3.38, 46.13], [-9.39, 8.35, 45.55], [-1.65, 2.09, 44.98], [-2.55, 3.98, 44.64], [-7.21, 13.04, 43.78], [-0.71, 1.39, 43.25], [1.22, 2.59, 42.64], [-6.01, 12.29, 41.89], [1.94, 5.84, 41.51], [-2.5, 3.18, 40.91], [-1.07, 4.55, 40.34], [3.08, 4.91, 40.0], [0.94, 1.78, 39.14], [-0.12, 3.86, 38.59], [1.82, 5.05, 37.98], [-9.17, 10.2, 37.29], [-1.24, 3.73, 36.83], [3.16, 4.14, 36.27], [-10.49, 10.07, 35.73], [-0.05, 2.82, 35.32], [-8.66, 7.51, 34.72], [-9.88, 9.34, 33.93], [-1.44, 2.39, 33.49], [-2.11, 5.8, 51.07], [-0.78, 6.94, 50.18], [-4.97, 4.33, 50.32], [-3.53, 5.61, 49.63], [0.73, 6.12, 49.25], [-2.68, 9.12, 48.43], [-7.63, 6.54, 47.87], [-0.63, 6.23, 47.29], [-1.54, 8.31, 46.53], [-3.69, 4.9, 46.13], [0.7, 5.3, 45.55], [-2.91, 8.19, 44.98], [-3.81, 10.08, 44.64], [-0.9, 5.42, 43.78], [-1.98, 7.49, 43.25], [-3.82, 4.11, 42.64], [0.3, 4.67, 41.89], [-3.11, 7.37, 41.51], [-3.77, 9.28, 40.91], [-6.12, 6.07, 40.34], [-1.97, 6.44, 40.0], [-0.32, 7.88, 39.14], [-5.17, 5.37, 38.61], [-3.22, 6.55, 38.0], [-2.87, 2.58, 37.28], [-6.3, 5.25, 36.86], [-1.91, 5.65, 36.27], [-0.44, 7.02, 35.74], [-5.15, 4.34, 35.33], [1.4, 4.61, 34.78], [0.16, 6.39, 33.94], [-2.82, 8.66, 33.48]], "relaxed_positions_A": [[-8.52, 7.39, 6.53], [-10.41, 9.11, 6.74], [-4.73, 11.4, 9.0], [-6.63, 9.69, 9.22], [-8.52, 8.61, 12.04], [-6.62, 11.48, 12.31], [-4.73, 9.19, 14.54], [-6.62, 10.9, 14.81], [-8.52, 7.39, 17.5], [-10.41, 9.09, 17.76], [-4.73, 11.38, 19.99], [-6.62, 9.67, 20.26], [-8.52, 8.61, 22.95], [-6.62, 11.48, 23.22], [-4.73, 9.19, 25.44], [-6.62, 10.9, 25.71], [-8.5, 7.36, 28.6], [-10.36, 9.11, 28.53], [-4.71, 11.34, 31.18], [-6.72, 9.84, 31.37], [-0.95, 7.39, 6.53], [-2.84, 9.11, 6.74], [-0.95, 6.83, 9.0], [-2.84, 5.12, 9.22], [-4.73, 4.04, 12.04], [-2.84, 6.91, 12.31], [-0.95, 4.62, 14.54], [-2.84, 6.33, 14.81], [-0.95, 7.39, 17.5], [-2.84, 9.09, 17.76], [-0.95, 6.81, 19.99], [-2.84, 5.1, 20.26], [-4.73, 4.04, 22.95], [-2.84, 6.91, 23.22], [-0.95, 4.62, 25.44], [-2.84, 6.33, 25.71], [-1.0, 7.34, 28.41], [-2.87, 9.06, 28.84], [-0.98, 6.75, 30.85], [-2.86, 5.08, 31.27], [-4.74, 7.39, 6.53], [-6.63, 9.11, 6.74], [-4.73, 6.83, 9.0], [-2.84, 9.69, 9.22], [-4.73, 8.61, 12.04], [-6.62, 6.91, 12.31], [-4.73, 4.62, 14.54], [-6.62, 6.33, 14.81], [-4.73, 7.39, 17.5], [-6.62, 9.09, 17.76], [-4.73, 6.81, 19.99], [-2.84, 9.67, 20.26], [-4.73, 8.61, 22.95], [-6.62, 6.91, 23.22], [-4.73, 4.62, 25.44], [-6.62, 6.33, 25.71], [-4.77, 7.42, 28.44], [-6.65, 9.09, 28.91], [-4.73, 6.77, 30.87], [-2.78, 9.68, 31.31], [-8.52, 11.96, 6.53], [0.94, 4.54, 6.74], [-8.52, 11.4, 9.0], [-10.41, 9.69, 9.22], [2.84, 4.04, 12.04], [0.95, 2.34, 12.31], [-8.52, 9.19, 14.54], [0.95, 1.75, 14.81], [-8.52, 11.96, 17.5], [0.95, 4.52, 17.76], [-8.52, 11.38, 19.99], [-10.41, 9.67, 20.26], [2.84, 4.04, 22.95], [0.95, 2.34, 23.22], [-8.52, 9.19, 25.44], [0.95, 1.75, 25.71], [-8.49, 11.99, 28.4], [0.92, 4.51, 28.65], [-8.51, 11.55, 30.92], [-10.28, 9.61, 31.07], [-0.95, 2.82, 6.53], [-2.84, 4.54, 6.74], [-0.95, 2.26, 9.0], [0.94, 5.12, 9.22], [-0.95, 4.04, 12.04], [-2.84, 2.34, 12.31], [2.84, 4.62, 14.54], [0.95, 6.33, 14.81], [-0.95, 2.82, 17.5], [-2.84, 4.52, 17.76], [-0.95, 2.23, 19.99], [0.95, 5.1, 20.26], [-0.95, 4.04, 22.95], [-2.84, 2.34, 23.22], [2.84, 4.62, 25.44], [0.95, 6.33, 25.71], [-0.95, 2.77, 28.57], [-2.86, 4.42, 28.79], [-0.94, 2.08, 31.16], [0.89, 4.97, 31.15], [-7.16, 7.34, 51.06], [-5.83, 8.49, 50.17], [-6.23, 10.44, 50.31], [-8.58, 7.15, 49.62], [-4.32, 7.66, 49.24], [-7.74, 10.66, 48.42], [2.46, 3.5, 47.86], [-5.68, 7.77, 47.28], [-6.59, 9.85, 46.52], [-4.95, 11.01, 46.12], [-4.35, 6.84, 45.54], [-7.96, 9.73, 44.97], [-8.86, 11.62, 44.63], [-5.95, 6.96, 43.76], [-7.03, 9.03, 43.24], [-5.09, 10.22, 42.63], [-4.75, 6.21, 41.88], [-8.16, 8.91, 41.49], [-8.82, 10.82, 40.9], [-7.38, 12.18, 40.33], [-7.02, 7.98, 39.99], [-5.37, 9.42, 39.12], [-6.44, 11.48, 38.6], [-8.28, 8.09, 37.98], [-4.13, 8.64, 37.3], [-7.57, 11.35, 36.85], [-6.96, 7.16, 36.28], [-5.46, 8.51, 35.77], [-6.39, 10.39, 35.38], [-3.66, 6.07, 34.74], [-4.91, 7.87, 33.92], [-7.59, 9.52, 33.56], [2.93, 4.29, 51.06], [0.48, 0.87, 50.17], [0.08, 2.82, 50.31], [1.52, 4.1, 49.62], [-9.37, 9.18, 49.24], [-1.43, 3.04, 48.42], [-2.58, 5.03, 47.86], [-10.73, 9.3, 47.28], [-0.28, 2.24, 46.52], [1.36, 3.39, 46.12], [-9.4, 8.36, 45.54], [-1.66, 2.11, 44.97], [-2.55, 4.0, 44.63], [-7.22, 13.06, 43.76], [-0.72, 1.41, 43.24], [1.22, 2.61, 42.63], [-6.01, 12.31, 41.88], [1.94, 5.86, 41.49], [-2.51, 3.2, 40.9], [-1.07, 4.56, 40.33], [3.07, 4.93, 39.99], [0.94, 1.8, 39.12], [-0.13, 3.86, 38.59], [1.82, 5.04, 37.95], [-9.18, 10.19, 37.28], [-1.26, 3.73, 36.83], [3.16, 4.13, 36.24], [-10.49, 10.06, 35.73], [-0.06, 2.81, 35.34], [-8.67, 7.51, 34.71], [-9.88, 9.38, 33.9], [-1.45, 2.29, 33.54], [-2.12, 5.81, 51.06], [-0.79, 6.96, 50.17], [-4.97, 4.35, 50.31], [-3.53, 5.63, 49.62], [0.72, 6.13, 49.24], [-2.69, 9.13, 48.42], [-7.63, 6.55, 47.86], [-0.64, 6.25, 47.28], [-1.55, 8.33, 46.52], [-3.69, 4.92, 46.12], [0.7, 5.32, 45.54], [-2.92, 8.2, 44.97], [-3.82, 10.09, 44.63], [-0.91, 5.44, 43.76], [-1.98, 7.5, 43.24], [-3.83, 4.13, 42.63], [0.3, 4.69, 41.88], [-3.11, 7.38, 41.49], [-3.77, 9.3, 40.9], [-6.12, 6.09, 40.33], [-1.97, 6.45, 39.99], [-0.33, 7.89, 39.12], [-5.18, 5.38, 38.6], [-3.22, 6.55, 37.97], [-2.89, 2.57, 37.27], [-6.32, 5.25, 36.86], [-1.92, 5.64, 36.25], [-0.44, 7.01, 35.73], [-5.16, 4.33, 35.35], [1.4, 4.61, 34.76], [0.13, 6.38, 33.9], [-2.81, 8.7, 33.48]], "largest_force_eV_per_A": 0.017}, "notes_on_the_results": {"warnings": ["The calculated cell of GeSe differs in shape from its measured one by over 5%, so the fit and the strains may not be the real crystal's."]}, "run_times": ["structure search with the learned potential PET-MAD and D3 (196 atoms): 423 s on 16 vCPUs (AMD EPYC).", "r²SCAN+rVV10 potentials and edges of a bulk crystal in our DFT code, 2 runs (8 atoms): 7 to 9 s each on 16 vCPUs (AMD EPYC).", "HSE06 band edges of a bulk crystal in our DFT code, 2 runs (8 atoms): 10 to 15 s each on 16 vCPUs (AMD EPYC).", "r²SCAN+rVV10 relaxation of a slab in our DFT code, 5 runs (96 to 196 atoms): 133 to 1,448 s each on 16 vCPUs (AMD EPYC, Intel Xeon).", "r²SCAN+rVV10 single point of a slab in our DFT code, 5 runs (96 to 196 atoms): 83 to 436 s each on 16 vCPUs (AMD EPYC, Intel Xeon)."]}